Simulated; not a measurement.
{"formula": "Cu2MgSiSe4", "space_group": "I-42m", "property": "dielectric response", "method": {"name": "r²SCAN perturbation theory, at 0 K", "program": "dft"}, "notes": ["In our tests on crystals that have gaps under 1.5 eV and no Pb or Bi, the electronic permittivity was up to 40% off.", "Our six compounds of Cu had electronic permittivities 15 to 38% too high.", "The indices and the reflectance, at normal incidence, hold well below the gap and above the vibrations, and the polarisability is by Clausius and Mossotti's relation. A single permittivity is a mean over directions, and the single index and the reflectance follow from the mean electronic permittivity. The principal indices are listed lowest first, and the birefringence is their spread.", "Tensors have x along a and y in the plane of a and b, and a Born tensor is that of the atom at its site's listed position, with a row for each direction of the field.", "The listed frequencies are harmonic, at Γ and transverse, with each degenerate set given once. Stability away from Γ wasn't calculated.", "The static permittivity is for a cell that keeps its shape, so it leaves out any part from a piezoelectric strain.", "The remaining notes are on the crystal's structure and ground state.", "r²SCAN puts Cu's and Ag's filled d levels too high, so such a compound's gap is typically 0.6 to 1.1 eV too narrow, and can close."], "caution": "Some of these results are doubtful; see the notes after them.", "values": {"static_permittivity": 9.25, "electronic_permittivity": 7.19, "ionic_permittivity": 2.05, "refractive_index": 2.68, "principal_refractive_indices": [2.636, 2.636, 2.771], "birefringence": 0.135, "reflectance_below_the_gap": 0.209, "electronic_polarisability_Å3_per_formula_unit": 28.2, "static_permittivity_tensor": [[9.17, 0, 0], [0, 9.17, 0], [0, 0, 9.4]], "electronic_permittivity_tensor": [[6.95, 0, 0], [0, 6.95, 0], [0, 0, 7.68]], "born_charges_e": [{"site": "Cu", "mean": 0.83, "tensor": [[0.86, -0.13, 0], [0.13, 0.86, 0], [0, 0, 0.77]]}, {"site": "Mg", "mean": 2.14, "tensor": [[2.38, 0, 0], [0, 2.38, 0], [0, 0, 1.67]]}, {"site": "Si", "mean": 2.68, "tensor": [[2.44, 0, 0], [0, 2.43, 0], [0, 0, 3.16]]}, {"site": "Se", "mean": -1.62, "tensor": [[-1.63, -0.53, 0.09], [-0.53, -1.63, 0.09], [0.33, 0.33, -1.59]]}], "infrared_active_frequencies_cm-1": [62, 99, 118, 147, 172, 194, 268, 273, 383, 408], "permittivity_that_each_adds": [0.04, 0.01, 0.01, 0.2, 0.09, 0.21, 0.82, 0.07, 0.31, 0.29], "other_optical_frequencies_cm-1": [69, 172, 175, 207, 214], "highest_polar_longitudinal_frequency_cm-1": 431}, "structure": {"cell": {"a": 5.681, "c": 10.869}, "sites": [["Cu", "4d", 0, 0.5, 0.25], ["Mg", "2a", 0, 0, 0], ["Si", "2b", 0, 0, 0.5], ["Se", "8i", 0.228, 0.228, 0.3718]], "relaxed_in": "r²SCAN", "starting_structure": "a calculated one from the Open Quantum Materials Database"}, "ground_state": {"method": "r²SCAN", "program": "dft", "energy_above_hull_meV_per_atom": 15, "magnetic_order": "none"}, "notes_on_the_results": {"notes": ["The k-mesh may be coarse for the vibrations. It wasn't refined further, since a small error in their forces would change the static permittivity by under 4%.", "The least direct gap is only 1.24 eV in r²SCAN, whose gaps are usually too narrow, so the electronic permittivity and the figures that follow from it may be too large. In our tests r²SCAN's ε∞ was 7% above measurement in GaAs, but 29% in Cu₂O, whose band edge has d states.", "Of the 2.05 that the ions add to the mean permittivity, 0.82 comes from the vibration at 268 cm⁻¹ (kinetic energy 80% Mg and 20% Se), 0.31 from that at 383 cm⁻¹ (83% Si and 16% Se) and 0.29 from that at 408 cm⁻¹ (83% Si and 14% Se). The lowest vibration that adds 0.1 or more is at 147 cm⁻¹ (68% Cu and 28% Se), and adds 0.20. The polar vibrations' mean frequency, weighted by what each adds and taken over inverse squares, is 242 cm⁻¹. That leaves out those under 147 cm⁻¹, which together add only 0.06.", "The lowest optical vibration's kinetic energy is 56% Se, 30% Cu and 12% Mg, and the highest one's 83% Si and 14% Se."], "on_the_method": {"known_error": "In our tests against measurements, in r²SCAN, electronic permittivities over 5, in transition metals' compounds, were typically 16% too high (12 crystals), and static ones under 20 in those compounds were 13% off (10, mostly measured at room temperature)."}}, "run_times": {"this_property": ["r²SCAN DFPT Γ-point phonons, permittivity and Born charges with their ground state (8 atoms, 147 k-points, further k-points of its own for the field's response): 39 s on 16 vCPUs (AMD EPYC)."]}}